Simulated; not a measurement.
{"material": "amorphous SiO₂/largely crystalline HfO₂ with an oxide layer of 75% Ac and 25% Ga", "family": "dipole layers between amorphous silica and largely crystalline hafnia", "design": {"dopant": "Ac", "codopant": "Ga", "share": 25}, "added_cations_1e14_per_cm2": {"Ac": 5.44, "Ga": 1.81}, "method": "Learned potentials made this structure. NEP89 quenched the two films, and PET-MAD relaxed them, and then, with every mass set to 25 u, melted the middle of the stack at 5000 K, held it at 3200 K for 4.5 ps, cooled it to 1400 K in 9 ps and then to 100 K, and relaxed it. r²SCAN at 500 eV (PAW, Γ point, dipole correction) then relaxed it for up to 12 steps, towards 0.12 eV/Å. Atoms tagged 0 stayed where the potentials put them, and those tagged 2 moved as one body. The undoped stacks' and crystalline oxides' values were calculated beforehand in the DFT code, with the same PAW files. A threshold shift is the vacuum step of a blank, which is the same stack with a layer of HfO₂, less this stack's.", "check_against_measurements": "This method missed its check: for six elements, differences between mean shifts were 0.32 V off, where 0.25 was allowed and predicting no change gives 0.44. That supports a large change's direction, and not its size. The other quantities are unchecked. No measured shift was compared for Ac. No measured shift was compared for Ga.", "limits": "There is no silicon channel, gate metal or fixed charge, and the layer was put at the interface by hand. The potentials have no explicit long-range electrostatics. PET-MAD's energies favour large dipoles more than r²SCAN's do, so it probably exaggerates differences between layers. The slab's free faces can set its gap. The melt's height is fixed by an assumed volume for each oxide, which the added thickness mostly repeats.", "note": "This is one small glass. Its step scatters from glass to glass by 0.6 to 1.2 V, depending on the layer, so only the mean of many is a prediction. A state's shares are as the DFT code divides it among the atoms, and another division would give other shares.", "zero_of_the_shifts": "The blank only adds HfO₂ to HfO₂, which should shift nothing, yet its vacuum step lies 0.26 ± 0.05 V from that of the stack with no layer, for an unknown cause. So the zero of these shifts is unsure by about that much, and those from the blank were mostly more negative than the measured ones.", "threshold_shift_of_all_cells_V": {"mean": -0.491, "standard_error": 0.072, "cells": 126, "mean_from_the_stack_with_no_layer": -0.238}, "r2SCAN": {"vacuum_step_hafnia_less_silica_eV": 1.049, "slab_gap_eV": 3.883, "highest_filled_state_shares": {"Si": 0.0, "O": 0.95, "Hf": 0.05, "Ac": 0.0, "Ga": 0.0}, "lowest_empty_state_shares": {"Si": 0.18, "O": 0.65, "Hf": 0.08, "Ac": 0.07, "Ga": 0.01}, "threshold_shift_V": -1.445, "largest_force_left_eV_per_angstrom": 0.092, "dopants": {"Ac": {"effective_coordination_number": 5.84, "oxygen_bond_angstrom": 2.538, "share_of_its_oxygens_on_Si": 0.41, "share_of_its_oxygens_on_Hf": 0.74}, "Ga": {"effective_coordination_number": 3.87, "oxygen_bond_angstrom": 1.821, "share_of_its_oxygens_on_Si": 0.5, "share_of_its_oxygens_on_Hf": 0.62}}, "Si_O_Si_bridges": 41, "oxygens_on_one_Si": 14, "O_O_bonds": 0}, "structure_from_the_learned_potentials": {"cell_angstrom": [10.5, 10.5, 31.0], "elements": "Si O O Si Si Si Si O O Si Si O Si O O O O O O Si O O Si O O O O Si O Si O Si O O O O O O Si O O O Si O Si O Si Si O Si O Si Si O O Si O O O O O O O Si O Si O O O O O O O O O O Hf O O O O O O Hf Hf O Hf Hf Hf Hf O Hf O O Hf Hf Hf O O O O O O Hf Hf O O O O O O O Hf O O Hf O O O O O Hf O Hf O O O O O O O Hf O Hf O Hf Hf O O O Hf O Hf Hf O Ac Ga O Ac Ac O O O Ac O O Ac O Ga O Ac O O O", "tags": "11100111110010101000110110011010100010101011100001110010100110110111010111121121121111111211121121112122112111212211122121112212122112112111221111111111111111111111", "positions_angstrom": [[0.811, 0.683, 13.333], [3.554, 4.896, 10.667], [2.177, 0.155, 12.587], [3.596, 3.694, 6.84], [5.059, 10.08, 8.66], [9.644, 7.331, 15.319], [3.262, 4.938, 12.274], [4.648, 1.369, 12.402], [0.268, 2.173, 13.021], [5.712, 8.399, 13.328], [6.963, 6.134, 8.427], [6.933, 4.547, 8.718], [10.013, 9.391, 11.251], [4.485, 0.013, 5.45], [9.277, 8.837, 15.849], [4.47, 0.942, 7.964], [1.356, 2.545, 16.877], [0.477, 1.61, 8.107], [4.698, 9.013, 7.512], [1.615, 8.083, 7.299], [4.526, 4.738, 13.257], [9.989, 5.69, 9.627], [4.222, 6.594, 6.793], [10.405, 4.56, 12.083], [8.307, 3.735, 10.77], [10.227, 4.294, 7.449], [6.672, 10.283, 8.826], [3.212, 9.632, 13.303], [6.772, 0.639, 16.426], [5.058, 1.201, 6.446], [6.047, 3.488, 18.518], [3.952, 9.093, 6.048], [10.079, 10.398, 9.975], [4.401, 7.62, 5.512], [2.312, 8.982, 6.09], [0.42, 6.954, 7.226], [6.744, 9.546, 13.714], [8.428, 6.353, 7.725], [3.044, 3.7, 9.686], [5.656, 6.439, 7.535], [5.146, 7.522, 14.586], [4.059, 3.789, 8.388], [4.464, 1.523, 14.001], [2.317, 3.622, 12.475], [7.22, 3.232, 9.646], [4.502, 2.638, 5.996], [7.608, 0.792, 7.928], [0.862, 3.185, 7.924], [8.03, 2.126, 8.799], [7.606, 7.372, 11.196], [10.063, 10.289, 12.678], [9.371, 4.977, 10.94], [9.959, 5.845, 7.965], [2.048, 3.235, 6.824], [8.533, 8.684, 11.228], [10.395, 0.1, 8.361], [6.938, 7.081, 9.754], [1.39, 3.783, 9.351], [3.802, 5.15, 6.192], [3.327, 2.238, 10.318], [4.021, 10.441, 14.541], [8.996, 0.065, 7.498], [0.885, 4.3, 14.577], [4.669, 1.48, 10.78], [0.916, 9.347, 8.1], [0.838, 3.699, 13.092], [5.965, 2.455, 10.381], [4.608, 10.427, 10.205], [6.688, 1.162, 6.611], [4.401, 8.946, 12.477], [2.917, 7.122, 7.708], [8.416, 6.058, 11.705], [8.306, 4.847, 21.02], [1.529, 3.574, 20.906], [8.767, 10.371, 20.959], [6.763, 0.305, 25.55], [7.852, 3.523, 19.676], [9.348, 7.834, 18.527], [8.693, 6.082, 23.91], [5.784, 4.584, 15.968], [3.911, 5.434, 20.826], [9.957, 4.041, 23.169], [6.131, 6.236, 22.622], [9.079, 0.703, 19.095], [8.758, 6.548, 19.946], [4.109, 8.203, 19.539], [6.48, 2.65, 16.587], [5.096, 7.09, 21.012], [0.307, 2.362, 22.139], [5.291, 5.882, 24.42], [3.862, 10.497, 21.578], [5.596, 2.378, 22.65], [5.292, 8.736, 16.962], [3.604, 9.473, 24.378], [6.686, 10.334, 20.793], [10.355, 5.965, 22.601], [7.63, 7.66, 23.204], [4.206, 2.717, 21.19], [10.432, 0.183, 17.83], [1.436, 8.695, 19.284], [6.676, 4.883, 25.394], [6.669, 6.797, 19.644], [0.396, 7.582, 23.674], [5.523, 9.924, 24.36], [3.037, 9.875, 19.904], [0.703, 4.588, 18.34], [7.437, 2.748, 23.461], [6.435, 8.582, 21.662], [9.803, 2.424, 20.061], [3.47, 7.794, 22.027], [2.015, 2.545, 23.295], [4.405, 1.958, 16.984], [2.768, 0.616, 23.123], [6.089, 7.952, 24.53], [3.473, 6.529, 16.866], [0.314, 8.729, 17.589], [3.149, 3.772, 18.653], [6.409, 0.337, 22.743], [4.649, 4.168, 23.397], [8.331, 5.088, 18.369], [3.537, 6.613, 24.922], [3.004, 4.219, 22.227], [0.18, 6.142, 20.606], [2.457, 1.013, 16.367], [8.572, 9.339, 23.822], [9.916, 0.873, 23.265], [2.634, 1.128, 18.776], [8.928, 2.469, 25.5], [8.258, 2.251, 17.987], [1.864, 5.708, 22.888], [4.484, 1.359, 23.947], [1.341, 2.863, 19.006], [10.117, 7.262, 13.794], [8.206, 0.997, 24.381], [5.794, 2.245, 14.515], [10.179, 9.467, 22.551], [8.33, 4.124, 24.595], [1.222, 0.642, 21.355], [5.047, 0.293, 19.268], [6.728, 2.023, 20.703], [2.487, 7.74, 23.678], [1.482, 9.672, 23.426], [4.491, 2.378, 19.186], [3.681, 8.196, 15.927], [8.387, 6.264, 15.502], [6.805, 4.686, 13.77], [1.18, 7.465, 12.929], [8.047, 3.056, 15.313], [9.836, 4.267, 16.474], [8.352, 0.298, 14.736], [2.378, 8.494, 14.111], [0.908, 0.506, 14.928], [9.082, 7.697, 21.725], [3.23, 4.328, 15.837], [0.715, 8.333, 11.385], [2.364, 9.486, 16.801], [2.196, 6.256, 19.33], [6.436, 7.328, 12.324], [5.974, 10.192, 17.747], [7.445, 10.006, 18.843], [6.512, 6.555, 17.307], [3.129, 2.178, 14.664], [2.42, 6.203, 12.744], [0.389, 6.964, 16.356]]}, "structure_after_r2SCAN": {"cell_angstrom": [10.5, 10.5, 31.0], "elements": "Si O O Si Si Si Si O O Si Si O Si O O O O O O Si O O Si O O O O Si O Si O Si O O O O O O Si O O O Si O Si O Si Si O Si O Si Si O O Si O O O O O O O Si O Si O O O O O O O O O O Hf O O O O O O Hf Hf O Hf Hf Hf Hf O Hf O O Hf Hf Hf O O O O O O Hf Hf O O O O O O O Hf O O Hf O O O O O Hf O Hf O O O O O O O Hf O Hf O Hf Hf O O O Hf O Hf Hf O Ac Ga O Ac Ac O O O Ac O O Ac O Ga O Ac O O O", "tags": "11100111110010101000110110011010100010101011100001110010100110110111010111121121121111111211121121112122112111212211122121112212122112112111221111111111111111111111", "positions_angstrom": [[0.708, 0.769, 13.274], [3.597, 4.906, 10.618], [2.061, 0.239, 12.516], [3.596, 3.694, 6.84], [5.059, 10.08, 8.66], [9.495, 7.518, 15.204], [3.175, 5.038, 12.198], [4.547, 1.422, 12.377], [0.187, 2.269, 12.954], [5.601, 8.52, 13.277], [6.963, 6.134, 8.427], [6.933, 4.547, 8.718], [9.924, 9.46, 11.226], [4.485, 0.013, 5.45], [9.128, 9.03, 15.694], [4.47, 0.942, 7.964], [1.132, 2.692, 16.812], [0.477, 1.61, 8.107], [4.698, 9.013, 7.512], [1.615, 8.083, 7.299], [4.371, 4.868, 13.248], [9.975, 5.706, 9.617], [4.222, 6.594, 6.793], [10.325, 4.665, 12.085], [8.278, 3.758, 10.768], [10.227, 4.294, 7.449], [6.672, 10.283, 8.826], [3.103, 9.727, 13.236], [6.594, 0.816, 16.35], [5.058, 1.201, 6.446], [5.828, 3.69, 18.427], [3.952, 9.093, 6.048], [10.033, 10.456, 9.945], [4.401, 7.62, 5.512], [2.312, 8.982, 6.09], [0.42, 6.954, 7.226], [6.631, 9.683, 13.595], [8.428, 6.353, 7.725], [3.041, 3.703, 9.688], [5.656, 6.439, 7.535], [5.038, 7.672, 14.55], [4.059, 3.789, 8.388], [4.314, 1.627, 13.976], [2.228, 3.714, 12.341], [7.21, 3.229, 9.649], [4.502, 2.638, 5.996], [7.608, 0.792, 7.928], [0.862, 3.185, 7.924], [8.03, 2.126, 8.799], [7.524, 7.449, 11.166], [9.95, 10.392, 12.608], [9.308, 5.033, 10.933], [9.959, 5.845, 7.965], [2.048, 3.235, 6.824], [8.445, 8.759, 11.144], [10.395, 0.1, 8.361], [6.881, 7.116, 9.715], [1.39, 3.783, 9.351], [3.802, 5.15, 6.192], [3.302, 2.221, 10.264], [3.896, 10.532, 14.478], [8.996, 0.065, 7.498], [0.857, 4.425, 14.503], [4.637, 1.483, 10.771], [0.916, 9.347, 8.1], [0.789, 3.78, 13.044], [5.948, 2.447, 10.36], [4.601, 10.429, 10.191], [6.688, 1.162, 6.611], [4.281, 9.026, 12.413], [2.917, 7.122, 7.708], [8.328, 6.123, 11.641], [8.009, 5.098, 20.938], [1.255, 3.856, 20.81], [8.515, 10.641, 20.878], [6.465, 0.591, 25.449], [7.63, 3.766, 19.585], [9.056, 8.059, 18.386], [8.395, 6.368, 23.809], [5.642, 4.746, 15.904], [3.658, 5.683, 20.758], [9.659, 4.327, 23.067], [5.841, 6.514, 22.528], [8.856, 0.935, 18.985], [8.487, 6.796, 19.84], [3.842, 8.395, 19.411], [6.321, 2.827, 16.516], [4.833, 7.344, 20.909], [0.007, 2.653, 22.045], [4.993, 6.168, 24.318], [3.549, 10.759, 21.48], [5.291, 2.67, 22.562], [5.084, 8.947, 16.894], [3.306, 9.759, 24.277], [6.448, 10.611, 20.71], [10.054, 6.248, 22.504], [7.332, 7.946, 23.102], [3.894, 2.956, 21.113], [10.159, 0.377, 17.683], [1.142, 8.931, 19.212], [6.377, 5.169, 25.292], [6.404, 7.043, 19.561], [0.097, 7.868, 23.573], [5.225, 10.21, 24.258], [2.793, 10.042, 19.814], [0.495, 4.765, 18.256], [7.139, 3.034, 23.359], [6.124, 8.868, 21.567], [9.532, 2.671, 19.98], [3.155, 8.079, 21.9], [1.717, 2.831, 23.193], [4.208, 2.13, 16.924], [2.469, 0.902, 23.021], [5.791, 8.238, 24.429], [3.325, 6.701, 16.804], [0.066, 8.931, 17.487], [2.947, 3.948, 18.578], [6.111, 0.623, 22.641], [4.351, 4.454, 23.295], [8.125, 5.316, 18.29], [3.239, 6.899, 24.82], [2.699, 4.496, 22.147], [-0.12, 6.394, 20.51], [2.254, 1.171, 16.349], [8.274, 9.625, 23.72], [9.618, 1.159, 23.164], [2.411, 1.305, 18.692], [8.63, 2.755, 25.398], [8.05, 2.478, 17.894], [1.566, 5.994, 22.786], [4.186, 1.645, 23.845], [1.153, 3.061, 18.939], [10.017, 7.395, 13.693], [7.907, 1.283, 24.279], [5.627, 2.382, 14.464], [9.886, 9.757, 22.452], [8.031, 4.41, 24.494], [0.899, 0.942, 21.27], [4.821, 0.482, 19.194], [6.41, 2.29, 20.6], [2.189, 8.026, 23.576], [1.184, 9.958, 23.325], [4.31, 2.58, 19.142], [3.498, 8.369, 15.875], [8.229, 6.461, 15.361], [6.667, 4.892, 13.736], [1.092, 7.549, 12.857], [7.896, 3.212, 15.215], [9.678, 4.478, 16.372], [8.206, 0.526, 14.637], [2.263, 8.58, 14.037], [0.768, 0.592, 14.86], [8.779, 7.971, 21.619], [3.113, 4.441, 15.852], [0.623, 8.412, 11.314], [2.169, 9.637, 16.752], [1.933, 6.468, 19.256], [6.345, 7.431, 12.278], [5.757, 10.406, 17.664], [7.226, 10.271, 18.773], [6.326, 6.778, 17.188], [2.956, 2.268, 14.596], [2.32, 6.339, 12.473], [0.202, 7.149, 16.282]]}, "run_times": ["melt and quench of 2 cells with the learned potential PET-MAD, 64 runs (164 atoms): 3,773 to 7,438 s each on 4 vCPUs (AMD EPYC).", "r²SCAN relaxation, 128 runs (164 atoms): 340 to 8,489 s each on 16 vCPUs (AMD EPYC, Intel Xeon).", "HSE06 single point, 4 runs (164 atoms): 819 to 1,460 s each on 16 vCPUs (AMD EPYC)."]}